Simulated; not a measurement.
{"material": "amorphous Ge₃₇Sb₅Se₅₈", "nominal_atomic_percent": {"Ge": 37.0, "Sb": 5.0, "Se": 58.0}, "how_its_cells_were_made": "A learned potential (a NEP) cooled 6 melts of about 100 atoms (starting temperature 1200 K) at 0.7 K/ps, under 0.3 GPa, and another, PET-MAD, annealed them. VASP, in r²SCAN+rVV10 without spin, then relaxed each glass's atoms and volume at 0 K. The melts were cooled under a load, which was chosen to bring six trial glasses near their measured densities. So fast a quench leaves more disorder than a real glass has, and the composition may really crystallise or unmix.", "cell": "Number 1 of 6. One cell's values scatter about the glass's.", "atoms_in_the_cell": {"Ge": 37, "Sb": 4, "Se": 58}, "structure": {"method": "A learned potential's quench, last relaxed in r²SCAN+rVV10 by our DFT code.", "cubic_cell_side_angstrom": 13.996, "positions_angstrom": {"Ge": [[12.28, 2.01, 7.58], [2.68, 6.27, 3.93], [12.75, 13.89, 8.74], [3.47, 11.21, 13.37], [10.47, 1.31, 13.78], [6.85, 4.91, 7.88], [4.56, 0.42, 0.21], [3.17, 11.6, 3.37], [8.35, 8.25, 2.59], [3.28, 13.76, 7.71], [12.99, 7.61, 12.19], [9.62, 12.02, 8.91], [7.49, 12.66, 11.92], [9.91, 4.84, 2.43], [7.14, 1.95, 2.4], [8.99, 2.9, 6.8], [10.15, 7.86, 9.89], [6.92, 9.4, 13.53], [1.53, 2.28, 9.38], [7.16, 6.01, 11.69], [6.2, 13.48, 5.07], [1.8, 3.25, 13.1], [2.44, 4.26, 1.35], [10.91, 9.77, 4.22], [13.13, 9.31, 8.93], [3.65, 7.35, 11.58], [0.51, 9.46, 4.32], [2.05, 9.31, 0.42], [8.16, 10.97, 5.92], [3.02, 7.99, 7.17], [12.84, 13.56, 1.5], [10.83, 13.38, 5.89], [13.8, 1.89, 13.63], [0.45, 13.46, 5.06], [5.61, 10.66, 7.25], [4.03, 2.44, 4.19], [4.61, 5.3, 6.83]], "Sb": [[6.76, 2.33, 11.7], [12.96, 5.63, 9.07], [13.7, 11.62, 12.48], [12.79, 6.61, 2.16]], "Se": [[8.64, 8.63, 4.95], [7.86, 5.96, 2.21], [9.44, 2.5, 2.79], [7.0, 6.77, 9.39], [10.36, 9.18, 1.8], [6.25, 3.16, 4.26], [3.48, 9.94, 8.34], [13.69, 9.97, 0.47], [8.61, 4.18, 12.01], [10.0, 10.18, 7.5], [2.6, 9.06, 2.86], [0.83, 13.65, 0.08], [3.77, 2.0, 8.77], [12.68, 1.92, 1.78], [6.24, 9.0, 1.77], [0.75, 0.07, 10.01], [6.02, 2.6, 0.37], [2.78, 2.0, 2.23], [7.08, 2.67, 8.52], [3.27, 1.61, 12.35], [9.83, 12.17, 4.12], [1.97, 7.12, 13.46], [0.53, 7.56, 10.13], [11.33, 5.71, 4.14], [10.76, 3.42, 8.61], [0.56, 4.7, 2.81], [7.88, 11.09, 10.17], [11.33, 5.86, 11.07], [0.46, 2.85, 7.3], [4.78, 7.38, 5.58], [1.21, 4.16, 10.94], [8.47, 7.81, 12.65], [9.1, 13.86, 7.48], [11.36, 12.8, 10.31], [8.02, 11.48, 13.91], [3.74, 0.27, 5.11], [12.15, 1.96, 12.01], [2.93, 4.06, 5.56], [5.34, 13.51, 11.79], [12.81, 12.31, 6.84], [11.66, 7.51, 7.78], [0.87, 7.83, 6.2], [8.82, 0.65, 11.6], [11.04, 12.83, 0.21], [11.33, 5.22, 0.53], [13.35, 12.13, 3.26], [6.73, 13.67, 2.53], [11.71, 1.52, 5.29], [5.55, 12.96, 8.12], [5.31, 11.13, 4.63], [5.01, 9.62, 12.13], [1.79, 11.33, 5.46], [1.98, 10.97, 11.42], [5.11, 5.67, 12.71], [4.21, 5.56, 2.08], [3.08, 6.0, 8.51], [11.72, 9.56, 11.13], [8.48, 5.3, 6.28]]}}, "density": {"method": "The volume that VASP's r²SCAN+rVV10 gave after the learned potential's quench.", "known_error": "It was about 4% under the measured density in 32 chalcogenide glasses and films.", "g_per_cm3": 4.7}, "thermal_conductivity": {"method": "Calculated by the harmonic theory of Allen and Feldman, in r²SCAN+rVV10 without spin, by our plane-wave PAW DFT code. That relaxed the cell's atoms again at its volume, to 0.003 eV/Å, and found its force constants by perturbation theory, at 300 eV and Γ. They were interpolated to 4×4×4 wavevectors, with the long-ranged forces of the Born charges. A mode's diffusivity sums its couplings to the others by the heat flux, and we gave that sum's delta function a Gaussian's standard deviation of 0.41 meV, which is four spacings of the lower half of the modes. The modes have Bose–Einstein statistics, and the structure is frozen at every temperature. Anharmonicity, the long free paths of sound waves, any electrons' heat and a film's interfaces are left out.", "known_error": "It usually reads low, and it failed its check on changes. For about 35 chalcogenide glasses and films at room temperature, it gave a median of about 0.75 of the measured value, and 0.6 to 1.15 for eight in ten. Most bulk selenides read about 0.7, as did Ge₂Sb₂Te₅, the best-measured film, while one laboratory's films and two Te-rich glasses mostly read high. It followed the changes among bulk Ge–Ga–Se glasses, but among like tellurides it did worse than assuming none. Other temperatures are unchecked, and many such glasses soften or crystallise below 600 K.", "at_300_k_w_per_m_k": 0.179, "along_x_y_and_z_at_300_k_w_per_m_k": [0.191, 0.18, 0.165], "by_temperature_w_per_m_k": {"100 K": 0.158, "150 K": 0.169, "200 K": 0.174, "250 K": 0.177, "300 K": 0.179, "400 K": 0.18, "500 K": 0.181, "600 K": 0.181}}, "dielectric_response": {"method": "Perturbation theory in r²SCAN+rVV10 by our DFT code, on one shifted k-point, with the ions' part from the harmonic modes at Γ. One soft mode can dominate that part in a cell.", "known_error": "These weren't checked against measurements, and defect levels in a quenched cell's gap can inflate them. In 99 chalcogenide cells the electronic constant was a median 6% above that of a method in VASP, and the static one 9%. In this cell, the program warned that the k-points may be too few for this response.", "electronic_dielectric_constant": 8.92, "static_dielectric_constant": 16.9, "mean_born_charges_e": {"Ge": 2.36, "Sb": 3.47, "Se": -1.74}}, "run_times": ["r²SCAN+rVV10 relaxation, perturbation theory with a field and Allen–Feldman sums in our DFT code (99 atoms): 1,066 s on 16 vCPUs (AMD EPYC)."]}